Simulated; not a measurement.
{"formula": "LiAc2PuS5", "space_group": "Cmc2_1", "property": "magnetic ground state among collinear orders", "method": {"name": "r²SCAN", "program": "dft", "known_error": "On compounds of Ce, Yb and the actinides in our tests, it told rightly whether a magnet has a net moment or is an antiferromagnet in 29 of 41, and gave moments to 30 of 43 that have no magnetic order."}, "notes": ["The moments are spins alone, and a site's is that within a sphere whose radius is about 0.4 of its atom's shortest bond.", "A label such as S5 counts that element's sites, in the structure's order.", "The values with spin–orbit coupling rest on a further run, with no atom moved and the spins started along c. All the others leave it out. A small change in an actinide's spin doesn't show that the coupling matters little.", "A partly filled 5f shell has several states in r²SCAN, and a calculation can end in one that is up to 0.1 eV per atom above the lowest, with another gap and another ranking of the magnetic orders.", "The moments on plutonium are the spins alone, without the orbital moment, which opposes the spin and is usually as large or larger. The real moments on plutonium, and their order, may be quite different, or they may vanish. With five 5f electrons plutonium's real moment is about 1 μB at most, and with six it is zero, so a larger spin here doesn't mean a larger real moment.", "The fillings of the 5f orbitals in these states weren't compared, so some of the difference between them may not be a coupling of the spins.", "r²SCAN puts the filled 5f levels of plutonium too high and the empty ones too low, so the real gap may be much wider than r²SCAN's.", "The ground state's band edges weren't searched for again with spin–orbit coupling, so its gap with that may be too wide. The ground state's two gaps alone don't show whether spin–orbit coupling has inverted the bands.", "With spin–orbit coupling a gap in r²SCAN is usually too narrow, unless the bands are inverted, so it needn't be nearer the real one than the gap without."], "caution": "Some of these results are doubtful; see the notes after them.", "values": {"magnetic_order": "antiferromagnetic", "kind_of_order_is_decided_in_this_method": true, "net_moment_μB_per_formula_unit": 0.0, "site_moments_μB": {"Pu": [4.65, -4.65], "S5": [0.03, -0.03]}, "with_spin_orbit": {"sizes_of_spin_moments_μB": {"Pu": 4.46}}, "without_it_on_the_same_k_points": {"sizes_of_spin_moments_μB": {"Pu": 4.65}}, "list_of_orders": [{"order": "the ground state's order (spins opposed in all of the Pu–Pu pairs at 4.20 Å, half at 6.73 Å and half at 8.80 Å)", "energy_meV_per_magnetic_atom": -47}, {"order": "parallel spins", "energy_meV_per_magnetic_atom": 0}, {"order": "spins opposed in none of the Pu–Pu pairs at 4.20 Å, none at 6.73 Å and all at 8.80 Å", "energy_meV_per_magnetic_atom": 0.4}, {"order": "spins opposed in none of the Pu–Pu pairs at 4.20 Å, half at 6.73 Å and none at 8.80 Å", "energy_meV_per_magnetic_atom": 1.0}]}, "structure": {"cell": {"a": 4.18, "b": 17.132, "c": 12.278}, "sites": [["Li", "4a", 0, 0.0138, 0], ["Ac", "4a", 0, 0.3773, 0.1805], ["Ac", "4a", 0, 0.3887, 0.7952], ["Pu", "4a", 0, 0.3039, 0.4792], ["S", "4a", 0, 0.0022, 0.1963], ["S", "4a", 0, 0.1382, 0.4808], ["S", "4a", 0, 0.1961, 0.1325], ["S", "4a", 0, 0.2088, 0.8254], ["S", "4a", 0, 0.4553, 0.4195]], "relaxed_in": "r²SCAN", "starting_structure": "a calculated one from the Alexandria database"}, "ground_state": {"method": "r²SCAN", "program": "dft", "energy_above_hull_meV_per_atom": 15}, "notes_on_the_results": {"notes": ["By their coarse meshes of k-points, the list's energies can be several meV off.", "Spins are opposed in all of the Pu–Pu pairs at 4.18 Å. The spins form (110) layers 1.6 to 2.5 Å apart, two up and two down.", "This is the lowest state found from seven collinear starts. The list's distances and energies, per Pu, are from rougher runs with fewer k-points, on the structure relaxed from parallel spins. With the two compared states relaxed and with the full k-points, this state lies 54 meV per Pu below parallel spins. The list leaves out further states, from +1.3 up."]}}